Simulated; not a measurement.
{"property": "capture of carriers at a defect's level", "host": "β-Ga₂O₃", "formula": "Ga2O3", "space_group": "C2/m", "defect": "Zn on a site of Ga next to a vacancy of Ga", "symbol": "Zn_Ga–v_Ga", "level": "(-2/-3)", "lies_on": "site 1 of Ga's 2 kinds (4 O at a mean 1.84 Å in the crystal) and site 2 of Ga's 2 kinds (6 O at a mean 2.00 Å in the crystal)", "method": "Every value is calculated by DFT, and not measured, in our plane-wave PAW DFT code. Each is under its method's name: the screened hybrid HSE06; DD-r²SCAN, which is r²SCAN with a share of 1/ε∞ = 0.265 of unscreened exact exchange; the middle-range hybrid HISS; or plain r²SCAN, whose gap is too narrow. The cell has 170 sites, on r²SCAN's lattice, with one mean-value k-point and smooth cutoffs centred on 510 eV (HSE06 and HISS) and 540 eV (DD-r²SCAN and r²SCAN). Each charge's start came from a search of many sites, shapes and spins in r²SCAN and HSE06, on an earlier build, or from further HSE06 relaxations that bettered it. HSE06 relaxed those starts. To find two states that a downhill path joins, one charge's structure is then given the other charge and relaxed. Each method relaxed both states at those spins, and followed each along the line through the minima, with closed shells kept unpolarised. Lower electronic states were searched for at both minima's structures, and not at the other points. The points take a looser SCF tolerance than the default, which moved a test's energy by under 0.2 meV. Where the carrier leaves its orbital on the defect, the difference of the two curves is extended as a straight line. Levels have Kumagai and Oba's correction (Phys. Rev. B 89, 195205), and count from that method's own band edges. The ions beyond the cell are added, as a second vibration that a point charge displaces, to the relaxation energies, Huang–Rhys factors, light, barriers and cross-sections. Cross-sections follow Alkauskas, Yan and Van de Walle (Phys. Rev. B 90, 075202), on each method's anharmonic curves. All take HSE06's electron–phonon coupling with the bands within 26 meV of the edge, uncorrected for the cell's charge, and a point charge's Sommerfeld factor at HSE06's harmonic mean mass. That analysis is by our own code. There is no spin–orbit coupling, dispersion term, vibrational entropy or narrowing of the gap by vibrations.", "lab_check": {"result": "This kind missed most of the marks that were set before it was compared with measurements. Only its levels passed. The figures are HSE06's, mostly for Si, Ge and GaN, and no gate oxide or silicon nitride was checked.", "levels": "Passed in HSE06 and DD-r²SCAN, and missed in the other two. 55 of 57 were found, and missed by 0.13 eV on average (10% of the gap), and by up to 0.67. DD-r²SCAN's missed by 0.13, HISS's by 0.18 and r²SCAN's by 0.28. Differences within a host missed by 0.14 eV, which is 90% of their mean size, though those over 0.2 eV had the right sign in 93% of pairs. The only three in oxides (Ga₂O₃ and ZnO) were all about 0.4 eV too shallow (34 to 71% of their depth). HSE06's gaps of GaN and AlN are 8% too narrow, and the other hybrids' 5 to 16% too wide. Oxides' gaps may be further off.", "relaxation_energies": "Missed. 20 were too large by 0.17 eV on average (53% of the measured mean), as an offset and not a factor, and the other hybrids' were larger still. In GaN about 0.07 eV of that comes from how the measured ones are defined. Changes within a host were good to 28%, and those over 0.1 eV had the right sign in 96% of pairs. Ten phonon energies were 37% too low, largely as they leave out the ions beyond the cell.", "light": "Missed. All 16 energies were too low, by 0.45 eV on average (17%; DD-r²SCAN's missed by 12% and HISS's by 11%) and by up to 1.3 in ZnO, though changes over 0.2 eV within a host all had the right sign. Ten widths in GaN were within 11% on average, but their order was unreliable.", "cross_sections": "Missed badly. 30 of 44 got a value. The 16 that release under three times their relaxation energy were off by a median factor of 10, and by up to 10⁵. The other 14 were off by a median factor of about 6,000, and by up to 10¹⁰ or more, nearly all too low, as were all 7 at attractive centres.", "barriers": "Missed. The cross-sections' own had a value for only 11, which missed by 0.02 eV on average, or as much as their size. Of the 16 classical barriers on the curves, 8 were under 0.1 eV, and the rest were 0.12 to 2.3 eV. So a high barrier or a small cross-section here doesn't show that the real capture is slow."}, "known_error": "A random sample, of 69 levels of 25 defects, was repeated in HSE06 in a cell about twice as large, at one k-point. In gaps over 2 eV the levels moved by 0.3% of the gap on average, the relaxation energies by 1.5% of their mean and the barriers by 5% of theirs. In narrower gaps those were 1.3%, 7% and 27%, the last mostly in a few cases. Cross-sections typically moved under twofold, but at worst by over 10⁵ (in Ge). By the later, fuller set of those repeats, about one in nine distances between the minima, and one in seven Huang–Rhys factors, moved by 10% or more. Searching 26 crossings in all coordinates changed their barriers by about 20% of their mean, and lowered 5 by over 0.1 eV. In a small cell, VASP's HSE06 repeated 172 sums of the two relaxation energies to 0.3% of their mean in the wider gaps, and to 0.5% in the narrower. In one more it ended in another electronic state, and was 55% higher. A barrier that rests on an extended curve is rough. Searching 61 defects again, with three times the random moves, found a lower state at 7 of their 183 stable charges (4%).", "definitions": "Q is the mass-weighted distance along the straight line from the higher charge's minimum (x = 0) to the lower's (x = 1). A charge's relaxation energy is its energy at the other's structure above its own minimum. Its phonon energy is from the cell's curvature along Q about that minimum, and its Huang–Rhys factor counts the phonons in its relaxation. A barrier on the curves is the least classical energy at which the two states meet, with the carrier at its band's edge. Tunnelling or a crossing off the line can make a real activation energy far lower, and a repulsive centre's field adds to it. Marcus's is (released − λ)²/4λ, for the mean relaxation energy λ, where the two are within twofold. A capture is inverted if it releases more than the final charge's relaxation energy. Light's energies are vertical ones, between the level and that band's edge. They're given where they lie in the gap and both charges keep the carrier on the defect, and don't show that it glows. A width is at half height, for a Gaussian. It takes one vibration along the line for all those in the cell, and so is narrower than they would give wherever soft and stiff ones both take part. A cross-section is for direct capture by many phonons alone, into one final structure, and is the coefficient over √(3kT/m), with the density-of-states mass. It leaves out capture through excited or hydrogen-like states, other vibrations, Auger capture and light, so a real one can be far larger. The carrier is taken to be in its band, though many oxides trap holes by themselves. A host's atom between the sites, with an empty site beside it, has sometimes just swung aside by about 1 Å, with its bonds whole. A small v is a vacancy.", "notes_with_values_in_HSE06_unless_they_name_another_method": ["In this host HSE06 traps a hole with no defect, about 0.24 eV from its band's edge. So a defect binds one only by as much as its level is deeper than that.", "Some of these results are doubtful; see the notes after them."], "band_gap_eV": {"HSE06": 4.21, "DD-r²SCAN": 5.54, "HISS": 5.39, "r²SCAN": 3.02}, "level_above_valence_band_eV": {"HSE06": 2.65, "DD-r²SCAN": 3.51, "HISS": 3.34, "r²SCAN": 1.79}, "distance_between_the_minima_u½Å": {"HSE06": 2.43, "DD-r²SCAN": 2.44, "HISS": 2.5, "r²SCAN": 2.3}, "longest_move_of_an_atom_Å": {"HSE06": 0.17, "DD-r²SCAN": 0.17, "HISS": 0.18, "r²SCAN": 0.16}, "part_of_each_relaxation_energy_from_ions_beyond_the_cell_eV": 0.3, "states": [{"charge": -2, "net_spin_μB": 2, "structure_in_HSE06": "One Ga lies between the sites, with 6 O at 1.96 to 2.03 Å. One Zn lies on a 6-fold site of Ga, with 6 O at 1.98 to 2.29 Å. A 4-fold site of Ga is empty, 1.80 Å from the Ga and 3.22 Å from the Zn. A 4-fold site of Ga is empty, 1.81 Å from the Ga and 6.53 Å from the Zn. The two empty sites are 3.61 Å apart. Those two atoms are 4.82 Å apart.", "relaxation_energy_eV": {"HSE06": 1.22, "DD-r²SCAN": 1.34, "HISS": 1.4, "r²SCAN": 0.85}, "phonon_energy_meV": {"HSE06": 36, "DD-r²SCAN": 37, "HISS": 37, "r²SCAN": 33}, "Huang_Rhys_factor": {"HSE06": 29.0, "DD-r²SCAN": 31.0, "HISS": 33.0, "r²SCAN": 20.0}}, {"charge": -3, "net_spin_μB": 1, "structure_in_HSE06": "One Zn lies on a 6-fold site of Ga, with 6 O at 2.00 to 2.28 Å. A 4-fold site of Ga is empty, 1.81 Å from the Ga and 3.26 Å from the Zn. A 4-fold site of Ga is empty, 1.80 Å from the Ga and 6.56 Å from the Zn. The two empty sites are 3.61 Å apart. Those two atoms are 4.86 Å apart.", "relaxation_energy_eV": {"HSE06": 1.32, "DD-r²SCAN": 1.39, "HISS": 1.44, "r²SCAN": 0.93}, "phonon_energy_meV": {"HSE06": 40, "DD-r²SCAN": 42, "HISS": 42, "r²SCAN": 38}, "Huang_Rhys_factor": {"HSE06": 29.0, "DD-r²SCAN": 30.0, "HISS": 31.0, "r²SCAN": 20.0}}], "electron_capture": {"reaction": "Zn_Ga–v_Ga(-2) + e⁻ → Zn_Ga–v_Ga(-3)", "centre": "repulsive", "energy_released_eV": {"HSE06": 1.56, "DD-r²SCAN": 2.04, "HISS": 2.05, "r²SCAN": 1.23}, "barrier_rests_on_an_extended_curve_in": "HSE06", "barrier_on_the_curves_eV": {"HSE06": 0.01, "DD-r²SCAN": 0.08, "HISS": 0.07, "r²SCAN": 0.04}, "Marcus's_barrier_eV": {"HSE06": 0.02, "DD-r²SCAN": 0.08, "HISS": 0.07, "r²SCAN": 0.03}, "emitted_light_eV": {"HSE06": 0.24, "DD-r²SCAN": 0.65, "HISS": 0.61, "r²SCAN": 0.3}, "absorbed_light_that_frees_the_carrier_eV": {"HSE06": 2.78, "DD-r²SCAN": 3.37, "HISS": 3.45, "r²SCAN": 2.09}, "direct_multiphonon_cross_section_at_300_K_cm²": {"HSE06": 4.2e-19, "DD-r²SCAN": 8e-20, "HISS": 1.1e-19, "r²SCAN": 2.8e-19}, "its_range_among_the_hybrids_in_decades": 0.7, "in_HSE06": {"coupling_eV_per_u½Å": 0.0081, "coupling_taken_at": "Zn_Ga–v_Ga(-3)", "Sommerfeld_factor_at_300_K": 0.0013, "coefficient_at_300_K_cm³_per_s": 9.4e-12, "cross_section_cm²": {"150 K": 5.6e-20, "450 K": 1e-18}, "its_activation_energy_near_300_K_eV": 0.06}}, "hole_capture": {"reaction": "Zn_Ga–v_Ga(-3) + h⁺ → Zn_Ga–v_Ga(-2)", "centre": "attractive", "energy_released_eV": {"HSE06": 2.65, "DD-r²SCAN": 3.51, "HISS": 3.34, "r²SCAN": 1.79}, "barrier_rests_on_an_extended_curve_in": "HSE06, DD-r²SCAN and HISS", "barrier_on_the_curves_eV": {"HSE06": "0.5 to 0.8, by where the extension begins"}, "Marcus's_barrier_eV": {"HSE06": 0.38, "DD-r²SCAN": 0.84, "HISS": 0.65, "r²SCAN": 0.22}, "emitted_light_eV": {"HSE06": 1.43, "DD-r²SCAN": 2.17, "HISS": 1.94, "r²SCAN": 0.94}, "its_width_at_0_K_eV": {"HSE06": 0.54, "DD-r²SCAN": 0.59, "HISS": 0.6, "r²SCAN": 0.43}, "absorbed_light_that_frees_the_carrier_eV": {"HSE06": 3.97, "DD-r²SCAN": 4.89, "HISS": 4.78, "r²SCAN": 2.72}, "doubts_on_the_cross_section": "An attractive centre often captures much faster through its hydrogen-like states.", "direct_multiphonon_cross_section_at_300_K_cm²": {"DD-r²SCAN": 3.1e-22, "HISS": 3.7e-20, "r²SCAN": 2.5e-16}, "its_range_among_the_hybrids_in_decades": 2.1, "in_HSE06": {"coupling_eV_per_u½Å": 0.021, "coupling_taken_at": "Zn_Ga–v_Ga(-2)", "Sommerfeld_factor_at_300_K": 84.0}}, "agreement_between_methods": {"the_level_lies": {"in the gap's upper half": "HSE06, DD-r²SCAN, HISS and r²SCAN"}, "the_lower_barrier_on_the_curves_is": {"the electron's": "DD-r²SCAN, HISS and r²SCAN"}, "the_electron's_capture_is": {"inverted": "HSE06, DD-r²SCAN, HISS and r²SCAN"}, "the_hole's_capture_is": {"inverted": "HSE06, DD-r²SCAN, HISS and r²SCAN"}, "range_of_λ_among_the_hybrids_as_percent_of_its_mean": 11}, "atoms_in_HSE06": {"orbital_that_takes_the_carrier": "By Löwdin's projections at x = 0.5 and one k-point, which can make like atoms differ, it has 82% on O6 (mostly p) and 6% on O13 (mostly p), and 1% on the half of the atoms that is furthest from the defect.", "bonds_and_near_distances_that_change_most_Å_from_-2_to_-3": ["Ga3–O15 2.037 → 2.210", "Ga2–O6 1.986 → 1.827", "O6–Ga3 1.969 → 1.812", "O13–Zn1 2.286 → 2.131", "O11–Ga2 2.003 → 2.152", "O14–Ga4 2.058 → 1.998", "O6–O2 3.042 → 3.098", "O6–O3 3.061 → 3.115", "O3–O2 2.848 → 2.894"], "shortest_distances_between_a_vacancy's_neighbours_Å": ["O–O 2.87 → 2.86 (3.04 in the perfect crystal)", "O–O 2.85 → 2.89 (3.04 in the perfect crystal)", "O–O 2.98 → 2.99 (2.96 in the perfect crystal)", "O–O 2.99 → 3.00 (2.96 in the perfect crystal)", "O–O 2.99 → 3.00 (2.96 in the perfect crystal)", "O–O 2.99 → 3.00 (2.96 in the perfect crystal)"], "columns": "atom | place at x = 0, in Å from the defect's middle | move to x = 1, in Å | moments at x = 0 and 1, in μB | Bader charges likewise", "about_those_places": "The cell is periodic, and some of these atoms lie nearer to each other, or to the defect's middle, by their images in the next cell than by these places."}, "curves_in_HSE06": {"columns": "x | Q in u½Å | the cell's energy in eV above its own minimum, of Zn_Ga–v_Ga(-2) | of Zn_Ga–v_Ga(-3). Brackets mark a point that the curve leaves out, as one charge's electrons are changing their state there or before it, and a dash one that wasn't obtained.", "points": ["-1.68 | -4.07 | 2.617 | –", "-1.24 | -3.01 | 1.407 | –", "-0.81 | -1.97 | 0.601 | –", "-0.39 | -0.95 | 0.138 | (1.435)", "0.00 | 0.00 | 0.000 | 1.019", "0.25 | 0.61 | 0.057 | 0.589", "0.50 | 1.21 | 0.231 | 0.269", "0.75 | 1.82 | 0.520 | 0.069", "1.00 | 2.43 | 0.921 | 0.000", "1.36 | 3.30 | (1.607) | 0.154", "1.70 | 4.13 | (2.245) | 0.619", "2.04 | 4.95 | – | 1.421", "2.37 | 5.76 | – | 2.626"]}, "host_crystal": {"primitive_cell_Å": ["0.0000 3.0398 0.0000", "-1.3888 0.0000 5.6410", "6.1283 -1.5199 0.0022"], "supercell_matrix": [[-2, -2, -1], [-4, 1, 0], [1, -1, -2]], "nearest_image_Å": 12.6, "means_over_directions_in_r²SCAN": {"optical_permittivity": 3.78, "static_permittivity": 11.0, "mean_longitudinal_optical_phonon_meV": 80}, "masses_of_one_band_and_valley_in_HSE06": {"electron": {"density_of_states": 0.27, "harmonic_mean": 0.27}, "hole": {"density_of_states": 3.7, "harmonic_mean": 3.6}}}, "notes_on_the_results": {"notes_with_values_in_HSE06_unless_they_name_another_method": ["This Zn_Ga–v_Ga(-3) lies 0.20 eV above the lowest that was found at that charge, which lies on site 1 of Ga's 2 kinds (4 O at a mean 1.84 Å in the crystal) and site 1 of Ga's 2 kinds (4 O at a mean 1.84 Å in the crystal). The level between the two charges' lowest states, which needs a change of site, is at 2.45 eV from the valence band's edge.", "In the search for starts this pair at -2 and -3 lay above its separated parts at every Fermi level, so there it isn't bound, and would last only while they can't move.", "In HSE06 the range of the hole's barrier includes an extension from a point at which two orbitals seem to mix, which tends to be too high."]}, "run_times": ["HSE06 relaxation and search for lower electronic states in our DFT code, 4 runs (169 atoms): 29 to 48 s each on one H100.", "HSE06 in our DFT code: both charges' relaxations, the points of both curves, and the searches for lower electronic states (169 atoms): 270 s on one H100.", "HSE06 relaxation of the perfect supercell, and band edges in the primitive cell, in our DFT code (170 atoms): 19 s on one H200.", "HSE06 electron–phonon couplings with the band edges in our DFT code (169 atoms): 243 s on one H100.", "DD-r²SCAN in our DFT code: both charges' relaxations, the points of both curves, and the searches for lower electronic states (169 atoms): 342 s on one H100.", "DD-r²SCAN relaxation of the perfect supercell, and band edges in the primitive cell, in our DFT code (170 atoms): 17 s on one H200.", "HISS in our DFT code: both charges' relaxations, the points of both curves, and the searches for lower electronic states (169 atoms): 368 s on one H100.", "HISS relaxation of the perfect supercell, and band edges in the primitive cell, in our DFT code (170 atoms): 51 s on one H200.", "r²SCAN in our DFT code: both charges' relaxations, the points of both curves, and the searches for lower electronic states (169 atoms): 1,599 s on 32 vCPUs (AMD EPYC 9755).", "r²SCAN relaxation of the perfect supercell, and band edges in the primitive cell, in our DFT code (170 atoms): 20 s on 32 vCPUs (AMD EPYC)."]}